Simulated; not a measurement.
{"formula": "MgAs2O6", "space_group": "P-31m", "property": "Seebeck coefficient against doping and temperature", "of": {"carriers": "electrons"}, "method": {"name": "Boltzmann equation at a constant relaxation time, on HSE06's bands with spin–orbit coupling, as our own script fitted them to its levels and r²SCAN's", "program": "The DFT code and BoltzTraP2 26.3.1", "known_error": "In our only tests with gaps over 1 eV in r²SCAN, on three oxides and TiCoSb, whose gaps reach 2.2 eV, it fell short of all 14 measured coefficients, typically by a third."}, "notes": ["BoltzTraP2 interpolated the bands from 208 k-points that symmetry leaves distinct, and misses further points near the edges by about 3 meV.", "Each mass is that of one parabolic band with as many electrons and the same conductivity or Seebeck coefficient.", "The values without an axis are for grains of all orientations side by side.", "While one sign of carrier conducts, the coefficient depends on how the relaxation time changes with energy, and not on its length. The second set of values has scattering in proportion to the density of states, which in doped crystals missed measurements by more, nearly always falling short, and sometimes had the wrong sign.", "The highest power factor is sought among the dopings of 10¹⁷ to 10²¹ per cm³ that give the coefficient the carriers' own sign, and leave the Fermi level within 0.5 eV of the gap.", "Doping only moves the Fermi level in the static crystal's bands, which is crude at 10²¹ per cm³. Phonon drag and polarons are left out, and whether the crystal can be so doped or so heated isn't calculated.", "The remaining notes are on the crystal's structure and ground state.", "The gap in r²SCAN is typically 20 to 30% too narrow, by our tests."], "caution": "Some of these results are doubtful; see the notes after them.", "values": {"net_doping_per_cm3": [1e+18, 1e+19, 1e+20, 1e+21], "seebeck_coefficient_microvolt_per_K": {"300 K": [-371, -184, -55, null], "600 K": [-462, -268, -103, null], "900 K": [-516, -320, -142, null]}, "seebeck_coefficient_with_scattering_by_density_of_states_microvolt_per_K": {"300 K": [-322, -142, -33, null], "600 K": [-411, -219, -67, null], "900 K": [-463, -268, -97, null]}, "seebeck_coefficient_by_axis_microvolt_per_K": {"a": {"300 K": [-371, -184, -55, null], "600 K": [-462, -268, -103, null], "900 K": [-516, -320, -142, null]}, "c": {"300 K": [-370, -183, -54, null], "600 K": [-461, -266, -102, null], "900 K": [-514, -318, -140, null]}}, "conductivity_over_relaxation_time_1e18_per_ohm_m_s": {"300 K": [0.072, 0.72, 6.6, null], "600 K": [0.07, 0.69, 6.5, null], "900 K": [0.067, 0.67, 6.3, null]}, "conductivity_over_relaxation_time_by_axis_1e18_per_ohm_m_s": {"a": {"300 K": [0.08, 0.79, 7.4, null], "600 K": [0.077, 0.76, 7.2, null], "900 K": [0.074, 0.74, 7.0, null]}, "c": {"300 K": [0.057, 0.57, 5.2, null], "600 K": [0.055, 0.54, 5.1, null], "900 K": [0.052, 0.52, 4.9, null]}}, "fermi_level_above_the_conduction_band_bottom_eV": {"300 K": [-0.04, 0.03, 0.19, null], "600 K": [-0.15, -0.02, 0.18, null], "900 K": [-0.27, -0.09, 0.16, null]}, "conductivity_mass_in_electron_masses": {"300 K": [0.39, 0.39, 0.42, null], "600 K": [0.41, 0.41, 0.43, null], "900 K": [0.42, 0.42, 0.44, null]}, "seebeck_mass_in_electron_masses": {"300 K": [0.38, 0.39, 0.4, null], "600 K": [0.39, 0.39, 0.4, null], "900 K": [0.4, 0.4, 0.4, null]}, "highest_power_factor_over_relaxation_time_1e10_W_per_m_K2_s": {"300 K": 2.6, "600 K": 7.1, "900 K": 13}, "doping_at_that_power_factor_per_cm3": {"300 K": 2e+19, "600 K": 6e+19, "900 K": 1e+20}, "seebeck_coefficient_at_that_power_factor_microvolt_per_K": {"300 K": -130, "600 K": -135, "900 K": -137}, "gap_of_these_bands_eV": 5.28}, "structure": {"cell": {"a": 4.772, "c": 4.546}, "sites": [["Mg", "1a", 0, 0, 0], ["As", "2d", "1/3", "2/3", 0.5], ["O", "6k", 0.3631, 0, 0.2774]], "relaxed_in": "r²SCAN", "starting_structure": "a calculated one, made by putting other elements into a structure from the Materials Project or the Crystallography Open Database and relaxing it with the learned potential PET-OMat"}, "ground_state": {"method": "r²SCAN", "program": "dft", "energy_above_hull_meV_per_atom": 0, "magnetic_order": "none"}, "notes_on_the_results": {"notes": ["The bands are r²SCAN's, corrected by a fit to HSE06's own levels at 51 k-points. Near the edges the fit misses a point that is left out of it by about 6 meV, on average.", "The bands have a gap of 5.28 eV, against a gap of 4.05 eV in r²SCAN with spin–orbit coupling.", "Within 0.3 eV of their bottom, the conduction bands have minima at Γ (one valley).", "A null Seebeck coefficient at one doping is where the Fermi level would lie over 0.5 eV beyond the gap, which wasn't calculated.", "The remaining notes are on the crystal's structure and ground state.", "Learned potentials relaxed some other structures of this formula and put them higher, and DFT didn't calculate them, so one may still be lower."]}, "run_times": {"this_property": ["r²SCAN+SOC single point with band energies, 2 runs (9 atoms, 5×5×5 k-mesh): 9 s (bands at 65 k-points) and 15 s (bands at 182 k-points) on 16 vCPUs (AMD EPYC).", "r²SCAN+SOC single point with band energies, 3 runs (9 atoms, 5×5×5 k-mesh): from 10 s (bands at 15 k-points) to 12 s (bands at 13 k-points) on 4 vCPUs, summing to 33 s.", "Gaussian-process model of a hybrid's correction to the bands, 3 runs: 1 to 2 s each on 4 vCPUs (AMD EPYC), summing to 5 s.", "HSE06+SOC single point with band energies, 2 runs (9 atoms, 4×4×4 k-mesh, light settings): 29 s (bands at 17 k-points) and 61 s (bands at 21 k-points) on 16 vCPUs (AMD EPYC).", "BoltzTraP2, band interpolation and Boltzmann transport (9 atoms, 6 bands, 208 irreducible k-points): 8 s on 4 vCPUs (AMD EPYC).", "BoltzTraP2, band interpolation and search for valleys (9 atoms, 6 bands, 208 irreducible k-points): 4 s on 4 vCPUs (AMD EPYC).", "Together these used 34 vCPU-minutes."]}}